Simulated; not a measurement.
{"formula": "La2Cu3Ge5", "space_group": "Ibam", "property": "relaxed structure and formation energy", "method": {"name": "r²SCAN", "program": "dft", "known_error": "On alloys and other crystals with few anions or none in our tests, it missed measured formation enthalpies by 0.05 eV per atom and volumes by 1.5% on average. Its competing phases and elements may have used any of our builds. Put on one zero, their energies agreed within 0.13 meV per atom in nine of ten, but about one magnetic run in fifty ended in another state."}, "notes": ["A learned potential took the relaxation's first steps, and DFT finished it. No distortion of lower symmetry was looked for, except any that an order of spins or orbitals brings, so the crystal may be unstable against one.", "The hull is built from a list of measured and predicted phases of these elements, in the same method. Most of those were relaxed by a learned potential and then loosely by DFT, which in a few left the potential's cell as it was.", "In our tests the cohesive energies of 22 transition metals missed by 0.4 eV per atom on average, and a compound carries its elements' errors in proportion.", "The states at the Fermi level are averaged over about 0.1 eV.", "A label such as Cu1 counts that element's sites, in the structure's order.", "The formation energy is relative to double hcp La, fcc Cu and diamond Ge.", "Our list of phases has no other structure of this formula, so none was compared."], "values": {"formation_energy_eV_per_atom": -0.507, "energy_above_hull_meV_per_atom": 64, "cohesive_energy_eV_per_atom": 4.4, "band_gap_eV": 0.0, "states_at_fermi_level_per_eV_per_atom": 0.31, "unenhanced_sommerfeld_coefficient_mJ_per_K2_per_mol_of_atoms": 0.74, "density_g_per_cm3": 7.36, "volume_Å3_per_atom": 18.77, "magnetic_order": "none", "dimensions_of_bonding": 3, "is_polar": false, "nearest_neighbours_Å": {"Cu–Ge": 2.4, "La–Ge": 3.13}, "neighbours": {"La": "10 Ge at 3.13 to 3.42 Å and 6 Cu (1 at 3.30, 4 at 3.33 and 1 at 3.39 Å) [1 more Ge at 3.90 Å]", "Cu1": "6 Ge (4 at 2.48 and 2 at 3.01 Å), 2 Cu at 3.09 Å and 4 La at 3.33 Å", "Cu2": "5 Ge (1 at 2.40, 2 at 2.47 and 2 at 2.52 Å) and 4 La (1 at 3.30, 2 at 3.33 and 1 at 3.39 Å)", "Ge1": "4 Cu at 2.52 Å, 4 Ge (2 at 3.09 and 2 at 3.16 Å) and 4 La at 3.25 Å", "Ge2": "3 Cu (2 at 2.47 and 1 at 3.01 Å), 2 Ge at 2.64 Å and 4 La (2 at 3.29 and 2 at 3.30 Å) [3 more Ge at 3.09 to 3.16 Å]", "Ge3": "3 Cu (1 at 2.40 and 2 at 2.48 Å), 2 Ge at 2.64 Å and 4 La (1 at 3.13, 2 at 3.29 and 1 at 3.42 Å) [1 more La at 3.90 Å]"}, "lowest_mixture_of_other_formulas": [{"formula": "LaCu2Ge2", "space_group": "I4/mmm", "share_of_atoms": 0.5, "formation_energy_eV_per_atom": -0.601, "structure_is_from": "the Materials Project"}, {"formula": "LaCuGe2", "space_group": "Cmcm", "share_of_atoms": 0.4, "formation_energy_eV_per_atom": -0.678, "structure_is_from": "the Materials Project"}, {"formula": "Ge", "share_of_atoms": 0.1}], "energy_above_that_mixture_meV_per_atom": 64}, "structure": {"cell": {"a": 9.868, "b": 12.331, "c": 6.171}, "sites": [["La", "8j", 0.245, 0.3755, 0], ["Cu", "4a", 0, 0, 0.25], ["Cu", "8j", 0.1181, 0.631, 0], ["Ge", "4b", 0.5, 0, 0.25], ["Ge", "8g", 0, 0.244, 0.25], ["Ge", "8j", 0.1396, 0.1115, 0]], "relaxed_in": "r²SCAN", "before_relaxation": {"source": "a calculated one from the Alexandria database", "space_group": "Ibam", "cell": {"a": 9.935, "b": 12.383, "c": 6.222}, "sites": [["La", "8j", 0.245, 0.3747, 0], ["Cu", "4a", 0, 0, 0.25], ["Cu", "8j", 0.1178, 0.631, 0], ["Ge", "4b", 0.5, 0, 0.25], ["Ge", "8g", 0, 0.2433, 0.25], ["Ge", "8j", 0.1411, 0.1109, 0]]}}, "notes_on_the_results": {"notes": ["The relaxed crystal is itself among the listed phases, one from Alexandria.", "No lower state came from starting with parallel spins."]}, "run_times": {"relaxation_and_ground_state": ["The learned potential PET-MAD, first guess at the structure, which DFT may not use (20 atoms): 16 s on 4 vCPUs (Intel Xeon).", "r²SCAN single point, 2 runs (20 atoms): 29 s (96 k-points, light settings) and 31 s (24 k-points, spin-polarised) on 4 vCPUs (Intel Xeon).", "r²SCAN single point, 3 runs (20 atoms): from 8 s to 23 s (both of those: 96 k-points, spin-polarised, light settings) on 16 vCPUs, summing to 40 s.", "r²SCAN relaxation, 2 runs (20 atoms): 19 s (96 k-points, 6 steps) and 19 s (256 k-points, 5 steps) on 16 vCPUs.", "r²SCAN single point with band energies (20 atoms, 144 k-points, bands at 122 k-points): 53 s on 16 vCPUs (Intel Xeon).", "Together these used 40 vCPU-minutes."]}}